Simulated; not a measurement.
{"formula": "Sm2CoScO6", "space_group": "P2_1/c", "property": "point defect", "of": {"defect": "Mg on Sm's site"}, "method": {"name": "r²SCAN supercell at one k-point, searched from several starting structures in PBEsol, relaxed in VASP, given its energies by single points in our DFT code, corrected for its size, and set against HSE06's band edges", "program": "VASP 6.6.1 for the supercells' structures, with our DFT code for their energies, our DFT code for the band edges and the permittivity, and pydefect 0.10.1 for the correction", "known_error": "Twenty-four acceptors' levels were 0.26 eV from measured ones on average, and mostly too deep, and localised holes were up to 0.8 eV too deep; formation energies were 0.5 eV off for Schottky and Frenkel pairs, nearly all in halides, and a like calculation of neutral oxygen vacancies was 0.8 eV off. All those tests but the oxygen vacancies' had VASP's energies for the supercells, and not our DFT code's. The cells weren't relaxed again in our DFT code, which would usually change the energies only slightly. A capture's relaxation and emission peak are more sensitive to that."}, "notes": ["Charges from +1 to −1 were calculated, in a supercell of 80 atoms whose images lie 10.8 Å apart. There, at one mean-value k-point, away from Γ, VASP relaxed ten defect structures with PBEsol, and then, with r²SCAN, the best at each charge that the defect held. A relaxation stops, often at its first step in the second functional, once it is predicted to gain under 4 meV more in the first or 8 meV in the second, and that gain is counted. One that runs out of steps may have up to 50 meV left. The size correction (after Kumagai and Oba) uses a static permittivity of 17.7 to 19.8 by axis.", "Aligned by the mean electrostatic potential, HSE06's valence-band top lies 1.56 eV below r²SCAN's, and its conduction-band bottom 0.74 eV above r²SCAN's, whose gap is 2.01 eV with the supercell's settings. The 4f electrons of Sm are held in the core, so any band edge, level or trapping that they would bring is left out. Unless it is said below, a deep level stays put while those edges move, so its depth changes by that edge's shift.", "Only the nearest neighbours are listed, so longer bonds may be left out. The host's Co may turn high-spin beside a defect, which wasn't sought, so lower states may have been missed. HSE06 may make the gap of a non-magnetic compound of Co far too wide, as it does pyrite's by over 1 eV, so levels may lie nearer one edge or both than is given. The edges' error also passes into the formation energies of charged states, and of those with a shallow or localised carrier.", "The remaining notes are on the crystal's structure and ground state.", "Sm is calculated as trivalent, with its 4f electrons held in the core, so their moment and levels are left out. Its PAW file is pslibrary's, regenerated with an added f projector that was set by agreement with VASP.", "Sm's empty 4f level may really lie below the conduction band, and narrow the gap.", "The gap in r²SCAN is usually too narrow, unless a real 4f level lies inside it."], "caution": "Some of these results are doubtful; see the notes after them.", "values": {"host_band_gap_eV": 4.3, "stable_charges": [0, -1], "further_charges_may_be_stable": true, "transition_levels": [{"charges": "0/-1", "above_valence_band_eV": 0.67, "below_conduction_band_eV": 3.63, "kind": "hole localised at the defect"}], "formation_energy_with_fermi_level_at_valence_band_top_eV": {"+1": 3.07, "0": 2.62, "-1": 3.29}, "formation_energy_with_fermi_level_in_mid_gap_eV": 1.14, "growth_for_these_energies": {"favours_the_defect": "most", "chemical_potentials_from_elements_at_0_K_eV": {"Mg": -4.85, "Sm": -7.75}, "in_equilibrium_with": ["the phases into which the crystal would decompose, in its place", "O₂ gas at 1000 K and 1 bar", "solid SmCoO₃ from the Materials Project", "solid MgCo₂O₄ from the Materials Project", "solid MgO from the Materials Project"]}, "unpaired_electrons_outside_4f_shells": {"0": 1, "-1": 0}, "capture_of_a_carrier": {"charge_before": 0, "captures": "electron", "zero_phonon_line_eV": 3.63, "relaxation_energy_eV": 0.63, "mean_phonon_energy_meV": 77, "huang_rhys_factor": 8.2, "classical_barrier_to_nonradiative_capture_eV": 3.57, "emission_peak_if_radiative_eV": 3.0, "emission_width_at_300_K_eV": 0.55}}, "structure": {"cell": {"a": 5.378, "b": 5.567, "c": 9.348, "beta": 124.58}, "sites": [["Sm", "4e", 0.2346, 0.0569, 0.7495], ["Co", "2a", 0, 0, 0], ["Sc", "2d", 0.5, 0, 0.5], ["O", "4e", 0.143, 0.2135, 0.4504], ["O", "4e", 0.2396, 0.6965, 0.4523], ["O", "4e", 0.3322, 0.0264, 0.2398]], "relaxed_in": "r²SCAN", "starting_structure": "a calculated one from the Alexandria database"}, "ground_state": {"method": "r²SCAN", "program": "our DFT code", "energy_above_hull_meV_per_atom": 9, "magnetic_order_without_4f_moments": "none"}, "notes_on_the_results": {"notes": ["The formation energies and levels are from single points in our DFT code with r²SCAN, at the same k-point, on the structures that VASP relaxed: the perfect cell's and the defect's at charges of +1 and −1, and also as the trapped hole distorts it. The elements' energies are our DFT code's too, as the chemical potentials are. The structures, the spins, the orbitals that decide which states count and the relaxation that follows a capture are VASP's. So are r²SCAN's own gap and band edges above, and the energy by which the perfect crystal traps a carrier, which therefore compares only roughly with the energies here. Our DFT code holds the 4f electrons of Sm in the core too, with an f projector that was set by agreement with VASP.", "At the level (0/−1) the hole is localised on a single Co (one with 6 O neighbours). Its energy is taken from the orbital that it empties, in the distorted cell with that orbital filled, since r²SCAN would spread it out, and moves with the valence-band top from r²SCAN to HSE06. It isn't known whether the defect can turn positive, since no starting structure put a second hole into the first one's distortion.", "At a charge of −1, it has 6 O at 2.06 to 2.83 Å, where Sm had 8 O at 2.32 to 2.72 Å (of which 2 O are now 2.86 to 2.90 Å away). At a charge of 0 the defect has the localised hole. 78% of its orbital is on one Co. The Co's 6 bonds to O, of 1.90 to 1.96 Å, shorten by between 0.02 and 0.07 Å.", "At a charge of +1 it or the atoms near it can rearrange, but the best such structure that was found misses being stable by 0.45 eV where it comes nearest: it has 6 O at 2.06 to 2.75 Å, where Sm had 8 O at 2.32 to 2.72 Å (of which 2 O are now 2.99 to 3.17 Å away), and lies 0.6 Å off the site, and one O atom has moved 1.4 Å off its site, and two O have formed a bond of 1.52 Å.", "These energies put the crystal 9 meV per atom above its competing phases of other formulas, which is within the functional's error, so it is taken as level with them, which narrows the chemical potentials' range or fixes them.", "At a charge of 0 the defect can capture an electron from the conduction-band bottom, which frees 3.63 eV. The atoms then move, by 1.5 amu^½ Å in mass-weighted distance, and give 0.63 eV to phonons, so the emission peaks at 3.00 eV. Of that relaxation, 0.24 eV is the correction for the cell's size, mostly for the ions' polarisation beyond it. The motion and its forces are only those within the cell. By the forces that set off that motion, the phonons' mean energy is 77 meV, and so the Huang–Rhys factor is 8.2. That makes the band 0.52 eV wide at half its height in the cold, and 0.55 eV at 300 K. The two states' parabolas cross 3.6 eV up, which is the classical barrier to capture without light. Any error in HSE06's gap passes into these energies. Stiff modes rule the phonons' mean energy, so the Huang–Rhys factor is a lower bound. In our tests in GaN, this method's emission peaks were 0.15 to 0.9 eV too low.", "By this method a hole also traps itself in the perfect crystal, by 0.42 eV, so no more than the rest of its depth binds it to the defect.", "O₂ is taken as no richer than at 1000 K and 1 bar, and all else is at 0 K. With the Fermi level less than 1.02 eV below the conduction-band bottom its energy is below zero, so it would form until it had pushed the Fermi level back."]}, "run_times": {"this_property": ["Our DFT code, r²SCAN single point (20 atoms, 36 k-points): 12 s on 4 vCPUs (Intel Xeon).", "Our DFT code, HSE06 single point with band energies (20 atoms, 54 k-points, bands at 3 k-points): 1.9 min on 16 vCPUs (AMD EPYC).", "Our DFT code, r²SCAN single point with band energies (20 atoms, 90 k-points, bands at 4 k-points): 24 s on 4 vCPUs (Intel Xeon).", "Our DFT code, r²SCAN DFPT Γ-point phonons, permittivity and Born charges with their ground state (20 atoms, 72 k-points, 288-point k-mesh for the field's response in a reduced basis): 17 min on 16 vCPUs (Intel Xeon).", "pydefect, finite-size charge corrections, 19 runs: 2 to 5 s each on 4 vCPUs (AMD EPYC), summing to 49 s.", "Our DFT code, r²SCAN single point, 4 runs (80 atoms, 1 k-point): from 28 s to 30 s (charged cell) on 16 vCPUs (Intel Xeon), summing to 1.9 min.", "Our DFT code, r²SCAN single point with band energies (20 atoms, 90 k-points, bands at 14 k-points): 24 s on 16 vCPUs (Intel Xeon).", "Its runs, timed or not, include those on the perfect crystal, and any on an element, but not those behind its hull of competing phases."]}}